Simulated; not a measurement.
{"formula": "Ca3Si4P6", "space_group": "P2_1/m", "property": "electric field gradients and quadrupole couplings", "method": {"name": "r²SCAN", "program": "dft", "known_error": "In our tests on 74 crystals, 83 quadrupole couplings of various elements lay typically 10% from the measured ones, and within 25% four times in five, though small ones can be far off."}, "notes": ["The gradients are for atoms at rest. Vzz is the tensor's principal value of largest size. A coupling is the size of eQVzz/h, for the isotope's tabulated quadrupole moment Q (Stone, IAEA, INDC(NDS)-0833, 2021). A site's number counts its element's sites in the structure's order."], "caution": "Some of these results are doubtful; see the notes after them.", "values": {"sites": {"Ca1": {"Vzz_1e21_V_per_m2": -0.44, "asymmetry": 0.31, "Vzz_axis": "along b", "isotope": "43Ca", "quadrupole_coupling_size_MHz": 0.433, "highest_NQR_line_MHz": 0.092}, "Ca2": {"Vzz_1e21_V_per_m2": -1.29, "asymmetry": 0.58, "Vzz_axis": "at 45° to its shortest bond (to P)", "isotope": "43Ca", "quadrupole_coupling_size_MHz": 1.27, "highest_NQR_line_MHz": 0.263}, "Ca3": {"Vzz_1e21_V_per_m2": 1.51, "asymmetry": 0.61, "Vzz_axis": "along b", "isotope": "43Ca", "quadrupole_coupling_size_MHz": 1.49, "highest_NQR_line_MHz": 0.306}, "Si1": {"Vzz_1e21_V_per_m2": -0.22, "asymmetry": 0.95}, "Si2": {"Vzz_1e21_V_per_m2": 0.175, "asymmetry": 0.71}, "Si3": {"Vzz_1e21_V_per_m2": -1.93, "asymmetry": 0.25}, "P1": {"Vzz_1e21_V_per_m2": 6.26, "asymmetry": 0.89}, "P2": {"Vzz_1e21_V_per_m2": -6.93, "asymmetry": 0.85}, "P3": {"Vzz_1e21_V_per_m2": -5.81, "asymmetry": 0.54}, "P4": {"Vzz_1e21_V_per_m2": -5.74, "asymmetry": 0.54}}}, "structure": {"cell": {"a": 7.275, "b": 7.096, "c": 10.765, "beta": 99.85}, "sites": [["Ca", "2e", 0.0034, 0.25, 0.0211], ["Ca", "2e", 0.4167, 0.25, 0.6632], ["Ca", "2e", 0.9098, 0.25, 0.6482], ["Si", "2e", 0.3216, 0.25, 0.3151], ["Si", "2e", 0.8358, 0.25, 0.3166], ["Si", "4f", 0.4758, 0.5767, 0.9038], ["P", "2e", 0.113, 0.25, 0.4446], ["P", "2e", 0.6076, 0.25, 0.4366], ["P", "4f", 0.1891, 0.0028, 0.8118], ["P", "4f", 0.2824, 0.5028, 0.1869]], "relaxed_in": "r²SCAN", "starting_structure": "a guess, made by putting other elements into another crystal's structure, and relaxing or resizing it with learned potentials"}, "ground_state": {"method": "r²SCAN", "program": "dft", "energy_above_hull_meV_per_atom": 59, "magnetic_order": "none"}, "notes_on_the_results": {"notes": ["Where the asymmetry is near 1, Vzz's sign and axis say little.", "The remaining notes are on the crystal's structure and ground state.", "At its size, the gap in r²SCAN is typically 20 to 40% too narrow, by our tests, and can be under half the real one."]}, "run_times": {"this_property": ["r²SCAN single point with electric field gradients (26 atoms, 72 k-points): 11 s on 16 vCPUs (AMD EPYC)."]}}